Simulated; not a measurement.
{"formula": "MnBPO4(OH)2", "space_group": "P3_221", "property": "orbital make-up of the electronic states", "method": {"name": "r²SCAN+U (U = 1.7 eV on Mn), with Löwdin's projections of the states", "program": "our DFT code", "known_error": "In our tests on eleven compounds of Cr to Ni, VASP's U, which acts on other orbitals than our DFT code's, gave the d states 1 to 9 points more of the valence edge, in one made the lowest empty state another band's, and moved the d states' centre up by up to 0.4 eV and the anion's p down by up to 0.6 in the five where those were compared, while another choice of orbitals often changes a share by 10 to 60% of itself."}, "notes": ["Our DFT code projects the states on free atoms' orbitals, made orthogonal by Löwdin's method, and our own script averages over energy, so counts and shares are approximate.", "A shell's centre is the mean energy of the middle 80% of its filled states, over all its element's atoms, and its marks are the means around their 10% and 90% points. Its count includes its share of the bonds, so a formally empty shell has one too.", "What a shell has below the lowest energy that is counted, as in the 2s bands of N, O and F, is left out, so its count can be short.", "Energies are from the valence-band top, and states are counted down to −12 eV. A shell may have gaps between its marks, so its centre is a mean and needn't be a level. Weight in a distant band can pull a mark far out, and the centre too.", "The U lowers the filled states of the shell that it acts on and raises the empty ones, so these figures depend on its size.", "The shares of the highest filled and the lowest empty state are means over any states that are degenerate with them. Those within 0.3 eV can differ, since a flatter band nearby can outweigh that state.", "The remaining notes are on the crystal's structure and ground state.", "In our tests on oxides of divalent Mn or Ni, the gap in r²SCAN with a U was mostly too narrow, by up to 1.8 eV.", "r²SCAN+U can choose the wrong magnetic order, or give one to a crystal that really has none."], "caution": "Some of these results are doubtful; see the notes after them.", "values": {"filled_shells": {"Mn 3d": {"electrons_per_atom": 5.2, "centre_eV": -1.83, "lower_mark_eV": -4.6, "upper_mark_eV": -0.2}, "H 1s": {"electrons_per_atom": 0.3, "centre_eV": -7.57, "lower_mark_eV": -9.1, "upper_mark_eV": -4.5}, "B 2p": {"electrons_per_atom": 1.1, "centre_eV": -7.26, "lower_mark_eV": -9.4, "upper_mark_eV": -4.2}, "P 3p": {"electrons_per_atom": 1.1, "centre_eV": -6.43, "lower_mark_eV": -9.1, "upper_mark_eV": -3.4}, "O 2p": {"electrons_per_atom": 5.0, "centre_eV": -4.26, "lower_mark_eV": -8.4, "upper_mark_eV": -1.7}}, "shares_within_0.3_eV_of_the_valence_band_top_percent": {"Mn 3d": 59, "O 2p": 36, "P 3p": 1, "the rest": 4}, "shares_within_0.3_eV_of_the_conduction_band_bottom_percent": {"H 1s": 15, "Mn 3d": 12, "O 2p": 4, "B 2p": 1, "P 3p": 1, "the rest": 69}, "shares_of_the_highest_filled_state_percent": {"Mn 3d": 57, "O 2p": 38, "P 3p": 1, "the rest": 4}, "shares_of_the_lowest_empty_state_percent": {"H 1s": 16, "Mn 3d": 8, "O 2p": 3, "the rest": 74}}, "structure": {"cell": {"a": 7.559, "c": 12.937}, "sites": [["Mn", "3a", 0.123, 0, "2/3"], ["Mn", "3b", 0.2557, 0, "1/6"], ["H", "6c", 0.024, 0.6262, 0.733], ["H", "6c", 0.285, 0.5995, 0.9291], ["B", "6c", 0.2404, 0.5483, 0.4621], ["P", "6c", 0.0881, 0.3334, 0.0986], ["O", "6c", 0.0137, 0.2248, 0.6657], ["O", "6c", 0.0453, 0.4571, 0.5173], ["O", "6c", 0.0773, 0.8658, 0.5101], ["O", "6c", 0.1544, 0.7507, 0.7249], ["O", "6c", 0.2087, 0.5852, 0.8659], ["O", "6c", 0.2454, 0.7146, 0.3975]], "relaxed_in": "r²SCAN+U (U = 1.7 eV on Mn)", "starting_structure": "a measured one from the Crystallography Open Database"}, "ground_state": {"method": "r²SCAN+U", "program": "our DFT code", "energy_above_hull_meV_per_atom": 0, "magnetic_order": "ferrimagnetic"}, "notes_on_the_results": {"notes": ["The rest of the states lies in shells that aren't named, such as most elements' outer s, or in no orbital, as between the atoms. At the conduction-band bottom it is so large that the named shells are a poor description. Most metals' empty p shells aren't projected on, so their neighbours' counts and shares take in part of that weight.", "The remaining notes are on the crystal's structure and ground state.", "Its opposed Mn moments are equal, as in an antiferromagnet, and it counts as ferrimagnetic only because no symmetry relates their sites."]}, "run_times": {"this_property": ["Our DFT code, r²SCAN+U single point with density of states (66 atoms, 48 k-points, 405-point k-mesh for the density of states, spin-polarised): 5.4 min on 16 vCPUs (AMD EPYC)."]}}